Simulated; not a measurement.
{"formula": "Sc2NiRu5B2", "space_group": "P4/mbm", "property": "optical response and colour of a metal", "method": {"name": "r²SCAN", "program": "dft", "known_error": "In our tests on 21 metals, its reflectance near 633 nm missed the measured one by 4 percentage points in the median, but by 19 to 28 in copper, TiN and AuAl₂, and in an earlier test by 38 in VN."}, "notes": ["The spectrum is that of independent particles, without local fields or spin–orbit coupling. The free electrons' damping isn't calculated, but taken as 0.1 eV. The transitions between bands are smeared by 0.1 eV, and their lifetimes, which would smooth peaks and dips, are left out.", "A reflectance is a flat surface's at normal incidence, and the colour is that of its mirror reflection in daylight. They and ε are means over polarisations. The film is free-standing and has that mean ε, and the sunlight is AM1.5G. The sphere is far smaller than the wavelength, and a value for a range is a mean over photon energy. The dip is the lowest clear local minimum from 390 to 750 nm, and its place is only rough.", "The lowest plasmon is taken as the first energy at which ε₁ rises through zero with an ε₂ under 2, or under 5 if that zero is sharp. The strongest peak of energy loss can lie far higher. Over 8 eV ε₁ often grazes zero, so the plasmon can be many eV wide, and another zero could have counted. Its energy hasn't been tested against measurement."], "structure": {"cell": {"a": 9.188, "c": 3.015}, "sites": [["Sc", "4g", 0.1742, 0.6742, 0], ["Ni", "2a", 0, 0, 0], ["Ru", "2c", 0, 0.5, 0.5], ["Ru", "8j", 0.0718, 0.2111, 0.5], ["B", "4g", 0.3743, 0.8743, 0]], "relaxed_in": "r²SCAN", "starting_structure": "a calculated one from the Alexandria database"}, "values": {"unscreened_plasma_energy_of_free_electrons_eV": 3.42, "least_unscreened_plasma_energy_over_polarisations_eV": 2.38, "polarisation_of_plasmon_and_onset": "along c", "lowest_plasmon_eV": 21.26, "interband_onset_eV": null, "reflectance_percent": {"450 nm": 50, "550 nm": 56, "633 nm": 67, "650 nm": 68}, "permittivity_at_633_nm": {"ε1": -12, "ε2": 20}, "dip_in_reflectance": {"wavelength_nm": 410, "reflectance_percent": 49}, "interband_ε2": {"0.5 eV": 92, "0.75 eV": 54, "1 eV": 57, "1.25 eV": 48, "1.5 eV": 47, "2 eV": 19, "3 eV": 17, "5 eV": 10}, "plasmonic_quality_−ε1/ε2_at_633_nm": 0.58, "colour_CIELAB": {"L*": 80, "a*": 5, "b*": 7, "C*": 8}, "sunlight_absorbed_by_an_opaque_piece_percent": 36, "daylight_through_a_10_nm_film_percent": 24, "width_of_hyperbolic_range_eV": 0.0, "absorption_of_a_small_sphere_in_water_um2_per_um3": {"400 to 700 nm": 14, "700 to 1350 nm": 3.2}, "mean_interband_ε2_from_800_to_2500_nm": 55}, "ground_state": {"method": "r²SCAN", "program": "dft", "energy_above_hull_meV_per_atom": 50, "magnetic_order": "none"}, "notes_on_the_results": {"notes": ["The free electrons' plasma energy is 3.42 eV (2.4 across c and 4.9 along c). The plasmon is given for light polarised along c, where the crystal conducts best. That polarisation's ε₁ first rises through zero at 2.10 eV, but with an ε₂ of 18 that is too damped to count as a plasmon. The lowest zero that is sharp, or has little loss, is the plasmon at 21.26 eV.", "For light polarised along c, the ε₂ of the transitions between bands is already over 1 at 0.3 eV, the lowest energy that is looked at, so no onset is given. A clear window, in which it stays under 1 just above the plasmon, is looked for only where the plasmon lies under 5 eV.", "At 633 nm, by axis, ε is −15 + 21i across c and −5.7 + 19i along c. Depending on the polarisation, it reflects 70% across c and 59% along c, a contrast of 11 points.", "The absorption of a small sphere of it in water has no strong, clear peak between 0.5 and 5 eV, but rises to 51 μm² per μm³ by 5 eV. The sphere's plasmon needs ε₁ near −3.5 and a small ε₂.", "From 0.3 eV, the lowest energy that is looked at, to 1.37 eV, ε₁ is negative for one polarisation and positive for another, and that is the widest of several such stretches. But to count as hyperbolic it has to be larger in size than ε₂ in both, and no such range is 0.05 eV wide. Within that stretch it comes nearest at 0.84 eV, where ε is 23 + 62i across c and −34 + 41i along c."]}, "run_times": {"this_property": ["r²SCAN single point with independent-particle optics (20 atoms, 224 k-points, 112-point k-mesh for the optics, 289 bands, k·p interpolation between the k-points): 6.7 min on 4 vCPUs (Intel Xeon)."]}}